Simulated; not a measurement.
{"formula": "LiVO3", "space_group": "C2/c", "property": "Seebeck coefficient against doping and temperature", "of": {"carriers": "electrons"}, "method": {"name": "Boltzmann equation at a constant relaxation time, on HSE06's bands with spin–orbit coupling, as our own script fitted them to its levels and r²SCAN's", "program": "The DFT code and BoltzTraP2 26.3.1", "known_error": "In our only tests with gaps over 1 eV in r²SCAN, on three oxides and TiCoSb, whose gaps reach 2.2 eV, it fell short of all 14 measured coefficients, typically by a third."}, "notes": ["BoltzTraP2 interpolated the bands from 146 k-points that symmetry leaves distinct, and misses further points near the edges by about 4 meV.", "Each mass is that of one parabolic band with as many electrons and the same conductivity or Seebeck coefficient.", "The values without an axis are for grains of all orientations side by side. In so low a symmetry the axes are the conductivity's principal ones, which are found anew at each doping and temperature.", "While one sign of carrier conducts, the coefficient depends on how the relaxation time changes with energy, and not on its length. The second set of values has scattering in proportion to the density of states, which in doped crystals missed measurements by more, nearly always falling short, and sometimes had the wrong sign.", "Doping only moves the Fermi level in the static crystal's bands, which is crude at 10²¹ per cm³. Phonon drag and polarons are left out, and whether the crystal can be so doped or so heated isn't calculated.", "The remaining notes are on the crystal's structure and ground state.", "In a chromate or an alkali metal's vanadate, the gap in r²SCAN can be too wide, as four were by 15 to 23% in our tests."], "caution": "Some of these results are doubtful; see the notes after them.", "values": {"net_doping_per_cm3": [1e+18, 1e+19, 1e+20, 1e+21], "seebeck_coefficient_microvolt_per_K": {"300 K": [-727, -529, -331, -140], "600 K": [-802, -604, -406, -211], "900 K": [-850, -651, -453, -258]}, "seebeck_coefficient_with_scattering_by_density_of_states_microvolt_per_K": {"300 K": [-679, -481, -284, -94], "600 K": [-761, -563, -365, -172], "900 K": [-824, -626, -428, -235]}, "seebeck_coefficient_by_axis_microvolt_per_K": {"best conducting": {"300 K": [-725, -526, -329, -136], "600 K": [-808, -609, -411, -220], "900 K": [-874, -675, -478, -285]}, "second": {"300 K": [-732, -534, -336, -147], "600 K": [-799, -601, -403, -206], "900 K": [-830, -631, -433, -234]}, "third": {"300 K": [-724, -525, -328, -138], "600 K": [-795, -597, -398, -200], "900 K": [-825, -626, -428, -227]}}, "conductivity_over_relaxation_time_1e18_per_ohm_m_s": {"300 K": [0.0048, 0.048, 0.47, 4.1], "600 K": [0.0029, 0.029, 0.29, 2.6], "900 K": [0.0021, 0.021, 0.21, 2.0]}, "conductivity_over_relaxation_time_by_axis_1e18_per_ohm_m_s": {"best conducting": {"300 K": [0.0064, 0.064, 0.63, 5.5], "600 K": [0.0039, 0.039, 0.39, 3.5], "900 K": [0.003, 0.03, 0.3, 2.9]}, "second": {"300 K": [0.0048, 0.048, 0.47, 4.2], "600 K": [0.003, 0.03, 0.3, 2.7], "900 K": [0.0021, 0.021, 0.21, 1.9]}, "third": {"300 K": [0.0032, 0.032, 0.31, 2.6], "600 K": [0.0019, 0.019, 0.19, 1.7], "900 K": [0.0013, 0.013, 0.13, 1.2]}}, "fermi_level_above_the_conduction_band_bottom_eV": {"300 K": [-0.16, -0.1, -0.04, 0.03], "600 K": [-0.39, -0.27, -0.15, -0.02], "900 K": [-0.63, -0.45, -0.27, -0.09]}, "conductivity_mass_in_electron_masses": {"300 K": [5.9, 5.9, 6.0, 6.9], "600 K": [9.6, 9.6, 9.7, 11], "900 K": [13, 13, 13, 14]}, "seebeck_mass_in_electron_masses": {"300 K": [6.1, 6.1, 6.1, 5.5], "600 K": [5.5, 5.5, 5.4, 5.3], "900 K": [5.3, 5.3, 5.3, 5.2]}, "highest_power_factor_over_relaxation_time_1e10_W_per_m_K2_s": {"300 K": 8.6, "600 K": 12, "900 K": 13}, "doping_at_that_power_factor_per_cm3": {"300 K": 6e+20, "600 K": 1e+21, "900 K": 1e+21}, "seebeck_coefficient_at_that_power_factor_microvolt_per_K": {"300 K": -180, "600 K": -211, "900 K": -258}, "gap_of_these_bands_eV": 4.64}, "structure": {"cell": {"a": 10.228, "b": 8.348, "c": 5.838, "beta": 111.24}, "sites": [["Li", "4e", 0, 0.0794, 0.25], ["Li", "4e", 0, 0.7214, 0.25], ["V", "8f", 0.2149, 0.4047, 0.2357], ["O", "8f", 0.1119, 0.1116, 0.6635], ["O", "8f", 0.1475, 0.4707, 0.9224], ["O", "8f", 0.1478, 0.2266, 0.221]], "relaxed_in": "r²SCAN", "starting_structure": "a calculated one from the Materials Project"}, "ground_state": {"method": "r²SCAN", "program": "dft", "energy_above_hull_meV_per_atom": 0, "magnetic_order": "none"}, "notes_on_the_results": {"notes": ["The electrons are so heavy that they may hop rather than move in bands, which the calculation assumes.", "The bands are r²SCAN's, corrected by a fit to HSE06's own levels at 38 k-points. Near the edges the fit misses a point that is left out of it by about 4 meV, on average.", "The bands have a gap of 4.64 eV, against a gap of 3.42 eV in r²SCAN with spin–orbit coupling.", "Within 0.3 eV of their bottom, the conduction bands have minima at the zone-boundary point k = (1, 0, 0) (one valley), at a point near k = (0.67, 0, −0.56) (2 valleys, 0.16 eV higher), at a point near k = (0, 0.5, 0.5) (2 valleys, 0.21 eV higher) and at the zone-boundary point k = (0.5, 0.5, −0.5) (2 valleys, 0.28 eV higher). Here k is in the reciprocal axes of the conventional cell. Valleys with a barrier of under 15 meV between them count as one.", "The highest power factor is sought among the dopings of 10¹⁷ to 10²¹ per cm³ that give the coefficient the carriers' own sign, and leave the Fermi level within 0.5 eV of the gap. At 600 and 900 K it is still rising at one of those limits."]}, "run_times": {"this_property": ["r²SCAN+SOC single point with band energies, 5 runs (20 atoms, 36 k-points): from 13 s (bands at 8 k-points) to 29 s (bands at 63 k-points) on 16 vCPUs (AMD EPYC), summing to 1.8 min.", "Gaussian-process model of a hybrid's correction to the bands, 3 runs: 1 to 2 s each on 4 vCPUs (Intel Xeon), summing to 5 s.", "HSE06+SOC single point with band energies, 2 runs (20 atoms, 18 k-points, light settings): 1.9 min (bands at 12 k-points) and 2.1 min (bands at 18 k-points) on 16 vCPUs (AMD EPYC).", "BoltzTraP2, band interpolation and Boltzmann transport (20 atoms, 19 bands, 146 irreducible k-points): 6 s on 4 vCPUs (Intel Xeon).", "BoltzTraP2, band interpolation and search for valleys (20 atoms, 19 bands, 146 irreducible k-points): 2 s on 4 vCPUs (Intel Xeon).", "Together these used 94 vCPU-minutes."]}}